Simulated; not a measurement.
{"formula": "K2Na2SeS", "space_group": "P4mm", "property": "Bader charges", "method": {"name": "r²SCAN+rVV10, with Bader's analysis of the density", "program": "our DFT code", "known_error": "In our tests on over 100 crystals, our DFT code's and VASP's mean charges of an element differed by 0.01 e in the median, and by about 0.3 e at most, in perchlorates, where our DFT code's match a calculation with all the electrons."}, "notes": ["A Bader charge is not an oxidation state: in a salt it's usually smaller, and in an alloy it also counts how the atoms share the space.", "Our own script averages the atoms' charges, and gives any maximum of the density on a bond between two like atoms of a non-metal or metalloid to those atoms.", "The remaining notes are on the crystal's structure and ground state.", "The gap in r²SCAN+rVV10 is typically 20 to 30% too narrow, by our tests."], "values": {"mean_charges_e": {"K": 0.78, "Na": 0.81, "Se": -1.58, "S": -1.61}, "mean_basin_volumes_Å3": {"K": 23.5, "Na": 9.8, "Se": 49.0, "S": 45.1}}, "structure": {"cell": {"a": 4.621, "c": 7.523}, "sites": [["K", "1a", 0, 0, 0], ["K", "1b", 0.5, 0.5, 0.2927], ["Na", "2c", 0.5, 0, 0.6589], ["Se", "1a", 0, 0, 0.4309], ["S", "1b", 0.5, 0.5, 0.8694]], "relaxed_in": "r²SCAN+rVV10", "starting_structure": "a calculated one from the Open Quantum Materials Database"}, "ground_state": {"method": "r²SCAN+rVV10", "program": "our DFT code", "energy_above_hull_meV_per_atom": 14, "magnetic_order": "none"}, "run_times": {"this_property": ["Our DFT code, r²SCAN+rVV10 single point with Bader charges (6 atoms, 256 k-points): 22 s on 4 vCPUs (Intel Xeon)."]}}